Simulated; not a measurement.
{"material": "amorphous SiO₂/largely crystalline HfO₂ with an oxide layer of 50% Ce and 50% Zr", "family": "dipole layers between amorphous silica and largely crystalline hafnia", "design": {"dopant": "Ce", "codopant": "Zr", "share": 50}, "added_cations_1e14_per_cm2": {"Ce": 3.63, "Zr": 3.63}, "method": "Learned potentials made this structure. NEP89 quenched the two films, and PET-MAD relaxed them, and then, with every mass set to 25 u, melted the middle of the stack at 5000 K, held it at 3200 K for 4.5 ps, cooled it to 1400 K in 9 ps and then to 100 K, and relaxed it. r²SCAN at 500 eV (PAW, Γ point, dipole correction) then relaxed it for up to 12 steps, towards 0.12 eV/Å. Atoms tagged 0 stayed where the potentials put them, and those tagged 2 moved as one body. The undoped stacks' and crystalline oxides' values were calculated beforehand in the DFT code, with the same PAW files. A threshold shift is the vacuum step of a blank, which is the same stack with a layer of HfO₂, less this stack's.", "check_against_measurements": "This method missed its check: for six elements, differences between mean shifts were 0.32 V off, where 0.25 was allowed and predicting no change gives 0.44. That supports a large change's direction, and not its size. The other quantities are unchecked. No measured shift was compared for Ce. No measured shift was compared for Zr.", "limits": "There is no silicon channel, gate metal or fixed charge, and the layer was put at the interface by hand. The potentials have no explicit long-range electrostatics. PET-MAD's energies favour large dipoles more than r²SCAN's do, so it probably exaggerates differences between layers. The slab's free faces can set its gap. The melt's height is fixed by an assumed volume for each oxide, which the added thickness mostly repeats.", "note": "This is one small glass. Its step scatters from glass to glass by 0.6 to 1.2 V, depending on the layer, so only the mean of many is a prediction. A state's shares are as the DFT code divides it among the atoms, and another division would give other shares.", "zero_of_the_shifts": "The blank only adds HfO₂ to HfO₂, which should shift nothing, yet its vacuum step lies 0.26 ± 0.05 V from that of the stack with no layer, for an unknown cause. So the zero of these shifts is unsure by about that much, and those from the blank were mostly more negative than the measured ones.", "threshold_shift_of_all_cells_V": {"mean": -0.404, "standard_error": 0.06, "cells": 124, "mean_from_the_stack_with_no_layer": -0.144}, "r2SCAN": {"vacuum_step_hafnia_less_silica_eV": -1.937, "slab_gap_eV": 1.192, "highest_filled_state_shares": {"O": 0.96, "Si": 0.03, "Hf": 0.0, "Zr": 0.01, "Ce": 0.0}, "lowest_empty_state_shares": {"O": 0.05, "Si": 0.0, "Hf": 0.0, "Zr": 0.0, "Ce": 0.95}, "threshold_shift_V": 0.112, "largest_force_left_eV_per_angstrom": 0.57, "dopants": {"Ce": {"effective_coordination_number": 5.66, "oxygen_bond_angstrom": 2.279, "share_of_its_oxygens_on_Si": 0.15, "share_of_its_oxygens_on_Hf": 0.65}, "Zr": {"effective_coordination_number": 4.69, "oxygen_bond_angstrom": 2.048, "share_of_its_oxygens_on_Si": 0.41, "share_of_its_oxygens_on_Hf": 0.35}}, "Si_O_Si_bridges": 44, "oxygens_on_one_Si": 8, "O_O_bonds": 0}, "structure_from_the_learned_potentials": {"cell_angstrom": [10.5, 10.5, 29.0], "elements": "O Si O O O O O O Si Si O O O Si O O O Si O O Si O O O Si Si O Si Si Si Si O O O O O O Si Si O Si O Si O O O O O Si Si O O O Si O O O Si O O Si O Si O O Si Si O O O O O Hf O O O Hf O O O O O O O O O Hf O Hf O O O O O O O Hf O O O O O Hf O Hf O O O Hf O Hf Hf Hf O O O Hf O Hf Hf O O O Hf Hf O Hf O Hf O O Hf O O O Hf O Hf Hf Hf O Hf O O O O O O O O Zr O Ce Zr O O Ce Ce O Ce Zr O O O Zr O O O", "tags": "110000110001111101010001101100011000100010010101110001001001010101101000212111222211222212122122111221111212222212121111211221222122111112122111111111111111111111111111", "positions_angstrom": [[10.424, 4.158, 11.833], [0.81, 1.12, 9.118], [7.84, 9.416, 5.526], [8.157, 5.403, 7.315], [1.144, 0.239, 5.773], [3.814, 4.537, 5.513], [7.18, 8.807, 10.208], [6.729, 0.879, 9.605], [5.002, 1.686, 6.048], [2.759, 5.348, 6.476], [5.724, 2.92, 5.302], [4.018, 2.011, 12.313], [4.62, 9.847, 9.881], [3.091, 9.77, 10.467], [8.899, 6.696, 11.398], [4.067, 6.949, 11.989], [7.448, 3.324, 8.824], [10.009, 5.543, 10.974], [1.737, 1.59, 7.895], [3.062, 10.131, 12.079], [8.158, 5.497, 5.688], [0.932, 2.723, 5.575], [3.029, 6.828, 5.894], [9.399, 5.005, 9.588], [8.554, 8.279, 11.015], [9.995, 9.21, 8.578], [9.807, 8.624, 10.04], [1.036, 3.039, 11.354], [6.322, 9.556, 6.092], [4.019, 7.942, 6.51], [8.679, 4.283, 8.366], [5.311, 5.793, 9.888], [6.557, 6.344, 12.379], [1.177, 5.092, 6.375], [6.14, 9.698, 7.71], [0.122, 8.522, 5.53], [1.392, 1.896, 12.48], [4.744, 5.787, 8.372], [5.435, 4.437, 5.757], [9.903, 0.354, 8.628], [5.229, 5.945, 11.566], [5.652, 0.36, 5.432], [0.051, 3.935, 6.153], [4.788, 4.439, 12.039], [9.838, 3.474, 7.547], [4.997, 2.863, 9.954], [8.956, 8.503, 7.566], [1.956, 0.298, 9.926], [2.784, 1.062, 12.801], [6.177, 2.285, 8.982], [4.578, 7.365, 7.947], [5.369, 8.294, 5.678], [9.338, 4.465, 5.199], [9.749, 8.759, 13.702], [8.583, 6.984, 5.288], [2.973, 9.179, 6.419], [0.335, 2.322, 10.078], [1.333, 9.26, 6.376], [5.412, 1.902, 7.594], [2.517, 3.612, 10.907], [9.041, 8.372, 5.944], [9.851, 9.93, 14.863], [1.845, 1.586, 6.275], [8.8, 9.127, 12.393], [5.596, 4.886, 7.319], [4.084, 3.233, 11.248], [6.177, 9.859, 9.356], [3.397, 1.702, 5.866], [9.182, 7.41, 14.339], [3.217, 5.222, 8.059], [0.969, 8.95, 7.933], [6.674, 5.241, 5.058], [6.455, 7.759, 23.515], [4.063, 9.451, 20.282], [10.412, 6.021, 23.889], [1.329, 2.573, 20.136], [7.951, 2.402, 18.403], [9.44, 4.584, 18.134], [2.354, 9.517, 23.936], [5.158, 9.508, 23.885], [2.672, 4.262, 22.112], [10.453, 4.273, 21.926], [1.267, 9.623, 19.874], [1.243, 6.03, 20.029], [2.354, 6.011, 23.93], [7.928, 0.763, 22.124], [6.454, 0.76, 23.512], [7.6, 9.513, 23.942], [0.231, 4.274, 19.788], [10.459, 0.764, 21.929], [1.078, 1.394, 18.041], [10.404, 2.524, 23.88], [2.678, 0.762, 22.121], [3.771, 0.681, 18.382], [5.209, 7.754, 21.927], [7.931, 7.767, 22.131], [2.736, 9.343, 18.631], [5.221, 9.671, 16.641], [5.507, 5.984, 15.098], [5.201, 4.259, 21.919], [2.348, 2.516, 23.931], [6.919, 8.108, 15.575], [5.412, 0.722, 19.728], [9.362, 9.521, 20.35], [2.78, 2.612, 18.602], [10.461, 7.778, 21.936], [1.589, 4.268, 18.166], [7.925, 4.268, 22.119], [3.792, 6.011, 22.402], [7.595, 2.513, 23.93], [9.043, 6.017, 22.415], [1.204, 4.265, 23.509], [2.744, 5.966, 18.632], [5.207, 0.755, 21.924], [3.463, 8.362, 15.133], [5.157, 6.004, 23.881], [5.409, 7.706, 19.829], [9.055, 7.714, 18.255], [10.474, 7.839, 19.745], [7.954, 5.998, 18.696], [5.153, 2.512, 23.878], [6.933, 4.21, 18.294], [6.583, 1.007, 17.97], [1.21, 7.767, 23.519], [1.205, 0.766, 23.514], [4.013, 6.078, 20.281], [3.794, 9.512, 22.408], [7.6, 6.01, 23.94], [9.038, 2.517, 22.406], [6.502, 9.438, 19.54], [10.41, 9.525, 23.9], [3.788, 2.513, 22.401], [4.077, 2.458, 20.244], [3.334, 2.441, 16.516], [6.571, 5.988, 20.172], [9.75, 4.327, 16.103], [0.722, 3.125, 15.353], [6.45, 4.261, 23.507], [10.494, 0.769, 19.769], [9.047, 9.517, 22.42], [2.679, 7.764, 22.124], [5.511, 4.169, 19.842], [1.452, 7.705, 18.162], [9.253, 6.038, 20.283], [0.942, 6.25, 10.97], [8.248, 4.954, 15.091], [0.64, 5.773, 15.983], [2.087, 9.933, 16.727], [9.202, 0.461, 18.122], [4.001, 7.745, 18.312], [2.14, 7.321, 12.065], [4.073, 4.293, 18.467], [7.451, 9.36, 17.471], [4.976, 7.496, 16.214], [2.475, 8.318, 10.373], [2.845, 0.819, 14.376], [1.59, 7.616, 15.561], [2.578, 4.408, 15.287], [8.924, 2.474, 16.551], [0.104, 1.035, 16.197], [7.294, 6.494, 14.282], [6.573, 2.402, 20.051], [3.169, 6.115, 16.557], [6.443, 7.28, 17.988], [3.735, 0.435, 16.13], [2.257, 5.93, 13.923], [9.255, 2.517, 20.052], [0.835, 8.411, 13.321]]}, "structure_after_r2SCAN": {"cell_angstrom": [10.5, 10.5, 29.0], "elements": "O Si O O O O O O Si Si O O O Si O O O Si O O Si O O O Si Si O Si Si Si Si O O O O O O Si Si O Si O Si O O O O O Si Si O O O Si O O O Si O O Si O Si O O Si Si O O O O O Hf O O O Hf O O O O O O O O O Hf O Hf O O O O O O O Hf O O O O O Hf O Hf O O O Hf O Hf Hf Hf O O O Hf O Hf Hf O O O Hf Hf O Hf O Hf O O Hf O O O Hf O Hf Hf Hf O Hf O O O O O O O O Zr O Ce Zr O O Ce Ce O Ce Zr O O O Zr O O O", "tags": "110000110001111101010001101100011000100010010101110001001001010101101000212111222211222212122122111221111212222212121111211221222122111112122111111111111111111111111111", "positions_angstrom": [[10.414, 4.185, 11.788], [0.802, 1.123, 9.111], [7.84, 9.416, 5.526], [8.157, 5.403, 7.315], [1.144, 0.239, 5.773], [3.814, 4.537, 5.513], [6.985, 8.684, 10.03], [6.633, 0.872, 9.639], [5.002, 1.686, 6.048], [2.759, 5.348, 6.476], [5.724, 2.92, 5.302], [4.082, 1.881, 11.979], [4.514, 9.85, 9.89], [3.01, 9.755, 10.526], [8.672, 6.625, 11.293], [3.662, 6.549, 12.072], [7.448, 3.324, 8.824], [9.928, 5.586, 10.972], [1.737, 1.59, 7.895], [2.907, 10.138, 12.157], [8.158, 5.497, 5.688], [0.932, 2.723, 5.575], [3.029, 6.828, 5.894], [9.442, 5.003, 9.558], [8.318, 8.181, 10.856], [9.995, 9.21, 8.578], [9.651, 8.645, 10.036], [1.076, 3.129, 11.312], [6.322, 9.556, 6.092], [4.019, 7.942, 6.51], [8.679, 4.283, 8.366], [5.218, 5.838, 9.916], [6.243, 6.627, 12.395], [1.177, 5.092, 6.375], [6.14, 9.698, 7.71], [0.122, 8.522, 5.53], [1.502, 2.108, 12.569], [4.744, 5.787, 8.372], [5.435, 4.437, 5.757], [9.903, 0.354, 8.628], [5.046, 5.898, 11.57], [5.652, 0.36, 5.432], [0.051, 3.935, 6.153], [4.961, 4.312, 12.005], [9.838, 3.474, 7.547], [4.961, 2.985, 9.783], [8.956, 8.503, 7.566], [1.9, 0.274, 9.944], [2.871, 1.154, 12.759], [6.176, 2.29, 8.96], [4.578, 7.365, 7.947], [5.369, 8.294, 5.678], [9.338, 4.465, 5.199], [9.144, 8.851, 13.538], [8.583, 6.984, 5.288], [2.973, 9.179, 6.419], [0.383, 2.327, 10.097], [1.333, 9.26, 6.376], [5.412, 1.902, 7.594], [2.551, 3.716, 10.88], [9.041, 8.372, 5.944], [9.071, 10.193, 14.466], [1.845, 1.586, 6.275], [8.235, 9.048, 12.234], [5.596, 4.886, 7.319], [4.119, 3.254, 11.127], [6.064, 9.859, 9.328], [3.397, 1.702, 5.866], [8.655, 7.602, 14.48], [3.217, 5.222, 8.059], [0.969, 8.95, 7.933], [6.674, 5.241, 5.058], [4.885, 7.458, 23.36], [2.489, 9.217, 20.119], [8.841, 5.72, 23.733], [-0.233, 2.258, 19.927], [6.509, 2.221, 18.272], [7.9, 4.294, 18.121], [0.783, 9.216, 23.781], [3.588, 9.207, 23.73], [1.102, 3.961, 21.957], [8.882, 3.972, 21.77], [-0.249, 9.175, 19.879], [-0.248, 5.739, 19.772], [0.784, 5.71, 23.774], [6.358, 0.462, 21.969], [4.884, 0.459, 23.357], [6.03, 9.212, 23.786], [-1.291, 3.996, 19.685], [8.888, 0.463, 21.773], [-0.038, 0.52, 18.159], [8.834, 2.223, 23.724], [1.107, 0.461, 21.965], [2.519, 0.439, 18.183], [3.638, 7.453, 21.772], [6.36, 7.466, 21.976], [1.152, 9.19, 18.474], [3.966, 9.288, 16.511], [4.775, 6.068, 14.888], [3.631, 3.958, 21.764], [0.778, 2.215, 23.775], [6.104, 8.221, 15.624], [3.977, 0.46, 19.635], [7.782, 9.215, 20.136], [1.25, 2.261, 18.494], [8.89, 7.477, 21.781], [-0.013, 3.897, 17.946], [6.354, 3.967, 21.964], [2.222, 5.71, 22.247], [6.025, 2.212, 23.775], [7.472, 5.716, 22.26], [-0.366, 3.964, 23.353], [1.286, 5.71, 18.372], [3.637, 0.454, 21.769], [2.46, 7.902, 14.505], [3.587, 5.703, 23.725], [3.837, 7.466, 19.657], [7.616, 7.345, 18.123], [9.013, 7.499, 19.6], [6.407, 5.715, 18.577], [3.583, 2.211, 23.722], [5.385, 3.946, 18.121], [5.236, 0.743, 17.871], [-0.36, 7.466, 23.363], [-0.366, 0.465, 23.358], [2.462, 5.765, 20.061], [2.223, 9.211, 22.252], [6.03, 5.709, 23.784], [7.467, 2.216, 22.25], [4.982, 9.161, 19.508], [8.84, 9.224, 23.744], [2.218, 2.212, 22.246], [2.538, 2.17, 20.109], [1.448, 2.006, 16.388], [5.007, 5.714, 20.021], [8.644, 4.13, 16.208], [-0.657, 2.876, 15.089], [4.88, 3.96, 23.352], [9.013, 0.373, 19.662], [7.476, 9.216, 22.264], [1.108, 7.464, 21.968], [3.945, 3.907, 19.677], [-0.026, 7.498, 17.924], [7.726, 5.738, 20.168], [0.752, 6.438, 11.094], [7.294, 5.109, 15.315], [-0.366, 5.419, 15.822], [0.994, 9.556, 16.29], [7.914, 0.222, 17.906], [2.464, 7.556, 18.165], [1.951, 7.458, 12.275], [2.508, 3.95, 18.26], [6.19, 9.136, 17.549], [3.77, 7.251, 15.992], [2.421, 8.296, 10.528], [3.116, 1.075, 14.33], [0.479, 7.343, 15.317], [1.28, 4.035, 15.031], [7.717, 2.299, 16.524], [-1.055, 0.927, 16.114], [6.626, 6.711, 14.37], [5.057, 2.187, 19.912], [2.087, 5.884, 16.362], [4.968, 7.023, 17.845], [2.643, 0.184, 16.071], [1.27, 5.619, 13.81], [7.733, 2.184, 19.93], [0.199, 8.469, 13.245]]}, "run_times": ["melt and quench of 2 cells with the learned potential PET-MAD, 64 runs (168 atoms): 3,961 to 6,236 s each on 4 vCPUs (AMD EPYC, Intel Xeon).", "r²SCAN relaxation, 126 runs (168 atoms): 419 to 7,261 s each on 16 vCPUs (AMD EPYC, Intel Xeon).", "HSE06 single point, 4 runs (168 atoms): 572 to 2,660 s each on 16 vCPUs (AMD EPYC, Intel Xeon).", "r²SCAN relaxation, with no result as it passed its time limit: 21,604 s on 16 vCPUs (AMD EPYC)."]}